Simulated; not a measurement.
{"formula": "Ti6Ga2C", "space_group": "P4/mmm", "property": "magnetic moments under pressure", "method": {"name": "r²SCAN, from cells of slightly less and more volume with the shape and atoms relaxed, at 0 K", "program": "dft", "known_error": "In our tests of r²SCAN on three strongly magnetic metals, the net moment's fall with pressure was within 12% of the measured one in two of them, but three times too small in YFe₂, and in 29 crystals whose d ln m/d ln V was 1 or more, another meta-GGA found no magnetic order in half, and typically differed by a factor of two in the rest."}, "notes": ["The remaining notes are on the crystal's structure and ground state.", "r²SCAN can give a metal moments that are too large, or that the real one lacks, and can choose the wrong order."], "values": {"log_moment_slope_with_log_volume": 2.21, "hydrostatic_bulk_modulus_GPa": 136}, "structure": {"cell": {"a": 4.143, "c": 7.948}, "sites": [["Ti", "2e", 0, 0.5, 0.5], ["Ti", "2f", 0, 0.5, 0], ["Ti", "2g", 0, 0, 0.2652], ["Ga", "2h", 0.5, 0.5, 0.2514], ["C", "1a", 0, 0, 0]], "relaxed_in": "r²SCAN", "starting_structure": "a calculated one, made by putting other elements into a structure from the Materials Project or the Crystallography Open Database and relaxing it with the learned potential PET-OMat"}, "ground_state": {"method": "r²SCAN", "program": "dft", "energy_above_hull_meV_per_atom": 36, "magnetic_order": "antiferromagnetic"}, "notes_on_the_results": {"notes": ["With 2% less and more volume (steps of 0.02 in ln V), and the shape and atoms relaxed, in the same magnetic order, the pressure changes by +2.83 and −2.61 GPa, which is a bulk modulus of 136 GPa. Each 1% of volume changes a by 0.30% and c by 0.40%.", "The integral of the spin density's size, which is 0.30 μB per atom, changes by −4.33% when squeezed and by +4.51% when stretched, so d ln m/d ln V is 2.21."]}, "run_times": {"this_property": ["r²SCAN relaxation in a fixed cell, 5 runs (9 atoms, 648 k-points, spin-polarised): from 20 s (1 step) to 33 s (4 steps) on 16 vCPUs (AMD EPYC), summing to 2.3 min."]}}